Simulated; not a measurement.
{"formula": "Rb3PrBi2S6", "space_group": "C2/m", "property": "Bader charges", "method": {"name": "r²SCAN+rVV10, with Bader's analysis of the density", "program": "our DFT code", "known_error": "In our tests on ten compounds of lanthanides with 4f in the core, our DFT code's charge on the lanthanide was 0.03 to 0.08 e higher than VASP's, and no other element's differed by more."}, "notes": ["A Bader charge is not an oxidation state: in a salt it's usually smaller, and in an alloy it also counts how the atoms share the space.", "Our own script averages the atoms' charges, and gives any maximum of the density on a bond between two like atoms of a non-metal or metalloid to those atoms.", "The values leave out spin–orbit coupling.", "The remaining notes are on the crystal's structure and ground state.", "Pr is calculated as trivalent, with its 4f electrons held in the core, so their moment and levels are left out. Its PAW file is pslibrary's, regenerated with an added f projector that was set by agreement with VASP.", "Without spin–orbit coupling, the gap in r²SCAN+rVV10 of a compound of Pb, Bi or Po can be far wider than the real one, as it is in PbTe and Bi₂Te₃.", "With spin–orbit coupling a gap in r²SCAN+rVV10 is usually too narrow, so it needn't be nearer the real one than the gap without.", "The ground state's values with spin–orbit coupling are our DFT code's without it, plus the changes that VASP finds in r²SCAN, since our DFT code can't add it with our PAW files that hold 4f electrons in the core."], "caution": "The crystal's structure or ground state is in some doubt; see the notes after the results.", "values": {"mean_charges_e": {"Rb": 0.8, "Pr": 1.97, "Bi": 1.38, "S": -1.19}, "mean_basin_volumes_Å3": {"Rb": 27.7, "Pr": 20.2, "Bi": 22.4, "S": 32.8}}, "structure": {"cell": {"a": 7.222, "b": 12.511, "c": 8.009, "beta": 107.52}, "sites": [["Rb", "2a", 0, 0, 0], ["Rb", "4g", 0, 0.333, 0], ["Pr", "2d", 0, 0.5, 0.5], ["Bi", "4h", 0, 0.1667, 0.5], ["S", "4i", 0.2309, 0, 0.7023], ["S", "8j", 0.2357, 0.3317, 0.7023]], "relaxed_in": "r²SCAN+rVV10", "starting_structure": "a calculated one from the Alexandria database"}, "ground_state": {"method": "r²SCAN+rVV10", "program": "our DFT code", "energy_above_hull_meV_per_atom": 0, "magnetic_order_without_4f_moments": "none"}, "notes_on_the_results": {"notes": ["The remaining notes are on the crystal's structure and ground state.", "The ground state's band edges weren't searched for again with spin–orbit coupling, so its gap with that may be too wide."]}, "run_times": {"this_property": ["Our DFT code, r²SCAN+rVV10 single point with Bader charges (12 atoms, 108 k-points): 7 s on 16 vCPUs (AMD EPYC)."]}}